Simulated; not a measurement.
{"material": "amorphous Al₅₇Bi₄₃ oxide", "family": "optical oxide films and glasses", "design": {"base": "Al", "second": "Bi", "second_percent": 43, "third": null, "third_percent": 0, "fourth": null, "fourth_percent": 0}, "nominal_atomic_percent": {"Al": 22.8, "Bi": 17.2, "O": 60.0}, "method": "One cell of this glass, which learned potentials quenched from the melt and DFT then relaxed. One cell's values scatter about the glass's. Springs kept the hot anions from pairing. So fast a quench leaves more disorder than a real glass has, and the composition may really crystallise or unmix. VASP then calculated the cells in r²SCAN+rVV10 at one k-point, without spin. A learned potential proposes how the ions follow a strain or a field, and directions in which it slides are pinned. That can leave one cell's modulus a fifth too high. The moduli are Voigt's averages, an upper bound. Neighbours are counted within 1.32 times the cation's usual distance to its three nearest anions, and their means are over the cations. The mean bond length averages each kind of bond's median. The formation energy is from the elements' crystals and molecules, with no correction. The electrons' responses are plain r²SCAN's. The spectrum is of independent electrons on a finer mesh, with the empty bands raised by HSE06's shift. Tauc's line is fitted where α is 30,000 to 200,000 per cm, and no gap is given where it ends well below the cells' lowest transitions. The index is at 633 nm, from ε∞ in a finite field, with that spectrum's dispersion.", "check_against_measurements": {"summary": "Against measurements on dense films and bulk glasses of oxides and oxynitrides, this method's mean error, and its root-mean-square error in a change, were: density 1% low and 5% (45 cases); Young's modulus 18% low and 21% (29 cases); index 1% high and 3% (34 cases); dielectric constant κ 3% low and 37% (76 cases); Tauc gap 13% low and 23% (31 cases, and 1 with no value). Over amorphous materials of all sorts, they were 1% high and 2% for 50 bond lengths, and 1% high and 13% for 53 coordination numbers. No formation energy or thermal conductivity was compared.", "properties": {"density": {"bar": "met", "least_change_taken_as_resolved": "12%"}, "Young's modulus": {"bar": "missed, with an error in a change of 21% (23% among films), against a bar of 11% and 64% for predicting no change", "least_change_taken_as_resolved": "26%"}, "refractive index": {"bar": "missed, with an error in a change of 4.1% among films, against a bar of 3.5% and 19% for predicting no change", "least_change_taken_as_resolved": "7%"}, "dielectric constant κ": {"bar": "missed, with an error in a change of 37% (45% among films), against a bar of 15% and 90% for predicting no change", "least_change_taken_as_resolved": "57%"}, "Tauc gap": {"bar": "missed, with an error in a change of 23%, against a bar of 9% and 39% for predicting no change", "least_change_taken_as_resolved": "26%"}, "mean bond length": {"bar": "missed, with an error in a change of 2.7% among films, against a bar of 2% and 22% for predicting no change", "least_change_taken_as_resolved": "4%"}, "mean coordination number": {"bar": "missed, with an error in a change of 13% (15% among films), against a bar of 10% and 69% for predicting no change", "least_change_taken_as_resolved": "17%"}}}, "atoms_in_the_cell": {"Al": 23, "Bi": 17, "O": 60}, "density_g_per_cm3": 6.383, "youngs_modulus_gpa": 102.823, "mean_coordination": 4.975, "mean_bond_length_angstrom": 2.057, "formation_energy_ev_per_atom": -2.427, "bulk_modulus_gpa": 72.703, "shear_modulus_gpa": 40.664, "failures": [], "structure_from_the_learned_potential": {"cubic_cell_side_angstrom": 11.068, "positions_angstrom": {"Al": [[4.636, 10.207, 7.98], [2.332, 10.369, 9.808], [8.946, 1.163, 10.739], [0.303, 8.428, 7.774], [3.936, 6.732, 2.979], [4.185, 7.837, 9.979], [10.693, 10.427, 9.338], [7.883, 5.07, 9.341], [8.111, 4.682, 4.495], [4.181, 4.913, 6.665], [3.564, 1.893, 10.074], [5.566, 10.518, 5.099], [9.437, 2.261, 8.328], [1.933, 8.531, 2.747], [0.568, 3.213, 9.899], [5.629, 3.423, 10.937], [0.085, 9.624, 4.743], [2.847, 0.035, 3.82], [6.356, 0.774, 9.491], [1.144, 4.901, 4.177], [6.994, 8.486, 3.515], [10.03, 6.863, 3.228], [2.081, 5.751, 8.812]], "Bi": [[4.708, 10.019, 1.128], [7.816, 8.788, 9.67], [2.943, 8.299, 6.126], [9.156, 9.766, 1.805], [9.864, 3.992, 1.73], [8.481, 10.772, 6.409], [7.13, 1.571, 2.709], [1.303, 1.076, 1.357], [2.619, 5.079, 0.741], [4.086, 3.263, 3.656], [1.882, 2.688, 7.123], [6.524, 6.252, 1.146], [6.713, 2.847, 6.687], [6.539, 6.924, 6.795], [10.514, 6.804, 10.764], [10.363, 5.458, 6.595], [10.373, 2.213, 4.796]], "O": [[8.822, 2.674, 3.437], [2.521, 1.768, 3.518], [9.446, 4.01, 5.451], [11.056, 6.192, 4.529], [3.288, 9.183, 10.687], [8.682, 8.008, 0.385], [1.185, 6.92, 7.903], [9.289, 10.511, 10.526], [6.77, 0.701, 5.385], [5.828, 4.938, 7.29], [7.899, 1.542, 9.397], [10.813, 6.153, 1.714], [10.152, 0.522, 8.135], [8.77, 5.392, 3.028], [0.943, 4.993, 9.923], [10.098, 2.351, 10.153], [3.26, 6.352, 9.968], [2.055, 2.387, 9.297], [6.667, 3.701, 4.712], [8.722, 1.066, 1.387], [6.549, 3.032, 1.301], [9.8, 10.808, 4.604], [9.989, 8.736, 8.855], [8.68, 8.012, 3.258], [0.847, 10.949, 10.609], [1.05, 3.092, 0.604], [10.9, 8.648, 6.146], [5.661, 7.435, 2.989], [9.161, 5.275, 10.573], [3.991, 3.408, 5.735], [5.654, 7.82, 10.989], [3.217, 0.797, 0.398], [4.178, 6.524, 5.991], [11.036, 3.276, 8.013], [1.087, 4.293, 5.828], [5.305, 2.164, 9.676], [8.034, 6.118, 5.568], [1.68, 10.365, 4.904], [7.112, 9.865, 2.352], [3.864, 3.464, 0.027], [4.629, 5.46, 1.791], [6.6, 9.093, 5.082], [2.385, 10.185, 2.34], [6.165, 10.791, 10.863], [1.25, 9.689, 8.551], [4.595, 11.026, 3.746], [7.811, 6.722, 8.659], [8.363, 3.85, 8.16], [8.782, 1.841, 6.564], [3.581, 0.23, 8.924], [2.89, 4.554, 7.817], [0.282, 3.672, 3.257], [2.733, 7.331, 1.746], [4.489, 8.49, 8.378], [6.42, 4.853, 10.326], [4.278, 10.103, 6.26], [0.219, 8.538, 3.25], [2.82, 5.128, 3.578], [3.088, 7.998, 4.042], [6.245, 10.855, 8.064]]}}, "structure_relaxed_by_dft": {"cubic_cell_side_angstrom": 11.012, "positions_angstrom": {"Al": [[4.614, 10.148, 7.939], [2.324, 10.378, 9.841], [8.886, 1.168, 10.705], [0.305, 8.414, 7.753], [3.938, 6.692, 2.986], [4.176, 7.783, 9.924], [10.631, 10.365, 9.327], [7.819, 5.063, 9.273], [8.061, 4.628, 4.428], [4.174, 4.871, 6.618], [3.548, 1.886, 10.029], [5.547, 10.466, 5.071], [9.387, 2.249, 8.29], [1.935, 8.476, 2.709], [0.558, 3.206, 9.834], [5.603, 3.417, 10.875], [0.078, 9.575, 4.708], [2.844, 0.033, 3.792], [6.309, 0.785, 9.437], [1.125, 4.853, 4.148], [6.982, 8.469, 3.508], [9.98, 6.82, 3.202], [2.073, 5.725, 8.759]], "Bi": [[4.701, 9.908, 1.151], [7.735, 8.766, 9.646], [2.926, 8.253, 6.101], [9.162, 9.733, 1.805], [9.787, 3.951, 1.667], [8.463, 10.689, 6.385], [7.089, 1.525, 2.7], [1.27, 1.107, 1.408], [2.592, 5.055, 0.76], [4.134, 3.283, 3.597], [1.885, 2.644, 7.07], [6.549, 6.209, 1.164], [6.686, 2.827, 6.651], [6.503, 6.911, 6.738], [10.468, 6.792, 10.699], [10.254, 5.448, 6.57], [10.329, 2.208, 4.767]], "O": [[8.717, 2.717, 3.446], [2.539, 1.761, 3.435], [9.359, 3.971, 5.439], [10.988, 6.149, 4.514], [3.277, 9.12, 10.627], [8.613, 7.956, 0.419], [1.188, 6.904, 7.851], [9.191, 10.449, 10.49], [6.744, 0.709, 5.336], [5.808, 4.908, 7.275], [7.85, 1.555, 9.356], [10.785, 6.1, 1.707], [10.079, 0.496, 8.109], [8.696, 5.389, 2.971], [0.919, 4.993, 9.872], [10.042, 2.343, 10.118], [3.271, 6.29, 9.911], [2.049, 2.384, 9.258], [6.559, 3.729, 4.664], [8.764, 1.075, 1.427], [6.58, 3.014, 1.25], [9.741, 10.752, 4.539], [9.94, 8.675, 8.849], [8.656, 7.99, 3.255], [0.786, 10.871, 10.623], [1.022, 3.113, 0.605], [10.81, 8.637, 6.132], [5.648, 7.43, 2.972], [9.09, 5.258, 10.525], [3.974, 3.358, 5.705], [5.646, 7.806, 10.943], [3.137, 0.733, 0.336], [4.181, 6.477, 5.917], [10.98, 3.247, 7.98], [1.031, 4.202, 5.774], [5.27, 2.188, 9.585], [8.029, 6.077, 5.529], [1.663, 10.335, 4.88], [7.099, 9.871, 2.372], [3.849, 3.39, 0.112], [4.64, 5.388, 1.846], [6.587, 9.043, 5.091], [2.376, 10.131, 2.314], [6.141, 10.77, 10.829], [1.257, 9.662, 8.548], [4.591, 10.941, 3.696], [7.774, 6.712, 8.596], [8.323, 3.84, 8.111], [8.738, 1.821, 6.54], [3.578, 0.236, 8.872], [2.866, 4.534, 7.752], [0.27, 3.625, 3.216], [2.758, 7.286, 1.714], [4.496, 8.421, 8.315], [6.36, 4.862, 10.264], [4.25, 10.067, 6.219], [0.228, 8.481, 3.225], [2.798, 5.109, 3.567], [3.081, 7.97, 4.011], [6.238, 10.777, 8.026]]}}, "run_times": ["melt and quench on the learned potential PET-MAD-S 1.6, 6 runs (100 atoms): 4,340 to 6,805 s each on 4 vCPUs (AMD EPYC, Intel Xeon).", "r²SCAN+rVV10 relaxation in VASP, 6 runs (100 atoms): 264 to 499 s each on 16 vCPUs (AMD EPYC, Intel Xeon).", "r²SCAN response to a field in VASP, 3 runs (100 atoms): 899 to 1,320 s each on 16 vCPUs (AMD EPYC, Intel Xeon).", "r²SCAN response to a field in VASP (again, by damped steps, as the Born charges had missed their sum rule), 2 runs (100 atoms): 1,389 to 1,968 s each on 16 vCPUs (AMD EPYC, Intel Xeon).", "r²SCAN+rVV10 force constants in VASP (100 atoms): 558 s on 16 vCPUs (AMD EPYC).", "r²SCAN+rVV10 elastic constants in VASP, 6 runs (100 atoms): 569 to 1,208 s each on 16 vCPUs (AMD EPYC, Intel Xeon).", "HSE06 levels in VASP, 4 runs (100 atoms): 149 to 296 s each on 16 vCPUs (AMD EPYC).", "r²SCAN optical spectrum in VASP, 4 runs (100 atoms): 370 to 636 s each on 16 vCPUs (AMD EPYC, Intel Xeon).", "r²SCAN response to a field in VASP (again, by damped steps, as the Born charges had missed their sum rule), with no result: 3,013 s on 16 vCPUs (AMD EPYC).", "r²SCAN response to a field in VASP, with no result: 3,065 s on 16 vCPUs (AMD EPYC)."]}